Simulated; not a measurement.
{"formula": "Ca4Au2Bi5", "space_group": "P2/m", "property": "Mössbauer parameters", "of": {"nucleus": "197Au"}, "method": {"name": "r²SCAN+rVV10", "program": "dft", "known_error": "Those of linear gold(I) were 11 to 38% too small, and those of square-planar gold(III) up to 1.9 mm/s off, most of all where the measured one is near zero."}, "notes": ["Spin–orbit coupling is left out, which can move the gradients at and beside Au and Bi. In our tests it moved some heavy elements' by next to nothing, and Bi's in Bi₂Se₃ by over half.", "The line was fitted to shifts from −1.47 to +2.45 mm/s, so one outside that range may be further off."], "values": {"sites": {"Au": {"isomer_shift_mm_per_s": null, "quadrupole_splitting_mm_per_s": 3.41, "Vzz_1e21_V_per_m2": 30.5, "asymmetry": 0.59, "Vzz_axis": "along b"}}}, "structure": {"cell": {"a": 8.356, "b": 3.585, "c": 10.242, "beta": 90.69}, "sites": [["Ca", "2m", 0.2584, 0, 0.5741], ["Ca", "2m", 0.3196, 0, 0.1263], ["Au", "2n", 0.4259, 0.5, 0.3775], ["Bi", "1b", 0, 0.5, 0], ["Bi", "2n", 0.0767, 0.5, 0.3213], ["Bi", "2n", 0.3426, 0.5, 0.8391]], "relaxed_in": "r²SCAN+rVV10", "starting_structure": "a calculated one from the Alexandria database"}, "ground_state": {"method": "r²SCAN+rVV10", "program": "dft", "energy_above_hull_meV_per_atom": 100, "magnetic_order": "none"}, "notes_on_the_results": {"notes": ["The parameters are for atoms at rest. Velocities are for the γ ray of 77.3 keV. The splitting has the sign of eQVzz, for the ground level's tabulated quadrupole moment Q of +547 mb (Stone, IAEA, INDC(NDS)-0833, 2021).", "At Au the isomer shift comes out as +4.35 mm/s.", "By Löwdin's projections in the DFT code, Au's d orbitals hold 9.69 electrons, and dxy + dx²−y² − (dxz + dyz)/2 − dz² is −0.04, with z along the axis of Vzz. These counts move charge from anions to cations, so they compare only between sites with like neighbours, and to about 0.03 electron. A positive imbalance makes Vzz more positive, but uneven p orbitals, which aren't counted, often outweigh it.", "The isomer shift is against a source in Pt, from the density at the nucleus by a straight line that is fitted to the measured shifts of 12 sites. It misses those by nearly a fifth of their range, so the shift isn't given as a value."]}, "run_times": {"this_property": ["r²SCAN+rVV10 single point with electric field gradients (11 atoms, 600 k-points): 1.7 min on 4 vCPUs (Intel Xeon).", "r²SCAN+rVV10 single point with electric field gradients on a coarser k-mesh as a check (11 atoms, 280 k-points): 53 s on 4 vCPUs (Intel Xeon).", "r²SCAN+rVV10 single point (11 atoms, 280 k-points): 34 s on 16 vCPUs (Intel Xeon).", "Together these used 19 vCPU-minutes."]}}